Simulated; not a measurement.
{"formula": "NaCl", "space_group": "Fm-3m", "property": "relaxed structure and ground state", "method": {"name": "LAK", "program": "VASP 6.6.1", "in_general": "The crystal is relaxed with density functional theory in VASP, a plane-wave PAW code, using LAK, a meta-GGA functional, with spin. DFT starts from a learned potential's guess (PET-MAD or PET-OMat) where that lies near the starting structure, and from the starting structure too where the guess goes far. A few collinear magnetic orders are tried wherever a moment survives, and the relaxation keeps the starting symmetry unless such an order lowers it. All this is at 0 K, for perfectly ordered crystals, without zero-point energy, spin–orbit coupling, a Hubbard U or long-range dispersion forces. VASP gives the energies, forces and stresses, and our own optimiser moves the atoms and the cell, with the stress corrected for the finite cutoff."}, "structure": {"cell": {"a": 5.553}, "sites": [["Na", "4a", 0, 0, 0], ["Cl", "4b", 0.5, 0.5, 0.5]], "relaxed_in": "LAK", "starting_structure": "a measured one from the Crystallography Open Database", "before_relaxation": {"space_group": "Fm-3m", "cell": {"a": 5.639}, "sites": [["Na", "4a", 0, 0, 0], ["Cl", "4b", 0.5, 0.5, 0.5]]}}, "values": {"volume_Å3_per_atom": 21.41, "density_g_per_cm3": 2.27, "formation_energy_eV_per_atom": -2.19, "band_gap_eV": 6.23, "least_direct_gap_eV": 6.23, "magnetic_order": "none"}, "measured": ["Measured at 295 K: a = 5.639 Å (Jürgens et al., Inorganic Chemistry, 2000; COD 4300180). The relaxed volume is 4.5% smaller."], "notes_on_the_results": {"notes": ["Relaxed NaCl: space group Fm-3m, 2 atoms in the primitive cell, 21.41 Å³ per atom, 2.27 g/cm³", "Neighbours: Na has 6 Cl at 2.78 Å [NaCl₆ octahedron]. Cl has 6 Na at 2.78 Å. The shortest Na–Na distance is 3.93 Å.", "Formation energy: −2.190 eV per atom, from bcc Na (space group Im-3m) and Cl₂ molecules.", "Magnetism: no moments survive from a start with parallel spins.", "Band gap (LAK): 6.23 eV, direct, at Γ."]}, "run_times": {"this_calculation": ["VASP, LAK single point, 2 runs (2 atoms): 19 s (5×5×5 k-mesh, spin-polarised, light settings) and 25 s (432 k-points) on 4 vCPUs (AMD EPYC).", "The learned potential PET-OMat, finite-difference Hessian to precondition DFT's relaxation (2 atoms): 16 s on 4 vCPUs (AMD EPYC).", "VASP, LAK relaxation (2 atoms, 5×5×5 k-mesh, 3 steps): 49 s on 4 vCPUs (AMD EPYC).", "VASP, LAK single point with band energies (2 atoms, 6×6×6 k-mesh, bands at 70 k-points): 65 s on 4 vCPUs (AMD EPYC).", "Together these used 12 vCPU-minutes."]}}